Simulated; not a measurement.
{"formula": "Sc4PdAg3", "space_group": "P4/mmm", "property": "surface energy and work function", "of": {"face": "(0 0 1)", "terminations": ["Ag, with Sc at 1.73 Å, Ag at 3.47 Å, Sc at 5.21 Å and Ag at 6.94 Å beneath it as cut", "Sc, with Pd at 1.59 Å beneath it as cut"]}, "method": {"name": "r²SCAN on a slab", "program": "dft", "known_error": "In our r²SCAN tests, work functions were 0.2 eV too low on average and up to 0.7 (37 faces of 16 crystals), and five elements' mean surface energies within 21% of measurement; compounds' are untested."}, "notes": ["The surface stress is rough: in our test on one face of a metal, it went from 0.8 to 1.9 N/m with the mesh and the thickness.", "The cut breaks 35.2 Sc–Ag (2.96 Å), 8.8 Pd–Ag (3.36 Å) and 8.8 Sc–Sc (3.49 Å) bonds per nm², for the two new faces together.", "The slab's two sides differ, so its energy and stress are their means, and any pair of numbers is in the order of the terminations.", "The slab is bare and stoichiometric. A learned potential (PET-OMat) chose its cut and starting positions, from which r²SCAN relaxed it, with its middle held. A reconstruction may have been missed, and no other thickness was tried."], "values": {"mean_surface_energy_J_per_m2": 1.36, "work_function_eV": [4.06, 3.3], "mean_tensile_surface_stress_averaged_over_directions_N_per_m": 1.4, "outer_atoms_move_out_from_slab_middle_A": [{"Ag": -0.01}, {"Sc": -0.08}]}, "structure": {"cell": {"a": 3.371, "c": 13.652}, "sites": [["Sc", "2g", 0, 0, 0.1168], ["Sc", "2g", 0, 0, 0.3724], ["Pd", "1c", 0.5, 0.5, 0], ["Ag", "1d", 0.5, 0.5, 0.5], ["Ag", "2h", 0.5, 0.5, 0.246]], "relaxed_in": "r²SCAN", "starting_structure": "a calculated one from the Alexandria database", "slab": {"atoms": 8, "thickness_A": 13.7, "surface_cell": {"a": 3.37, "b": 3.37, "gamma": 90.0}}}, "ground_state": {"method": "r²SCAN", "program": "dft", "energy_above_hull_meV_per_atom": 3, "magnetic_order": "none"}, "run_times": {"this_property": ["The learned potential PET-OMat, first guess at the structure, which DFT may not use (8 atoms): 9 s on 4 vCPUs (AMD EPYC).", "The learned potential PET-OMat, screening and relaxations of candidate slabs, 3 runs (at most 112 atoms): from 24 s (1 face) to 2.8 min (15 faces) on 16 vCPUs (Intel Xeon), summing to 4.0 min.", "r²SCAN relaxation in a fixed cell, 4 runs (cell with vacuum): from 27 s (40 atoms, 24 k-points, 4 steps) to 2.2 min (32 atoms, 33 k-points, 4 steps) on 16 vCPUs, summing to 5.4 min.", "r²SCAN relaxation in a fixed cell (8 atoms, 121 k-points, cell with vacuum, 5 steps): 58 s on 4 vCPUs (Intel Xeon).", "r²SCAN single point, 4 runs (cell with vacuum): from 74 s to 3.6 min (both of those: 32 atoms, 68 k-points) on 16 vCPUs (Intel Xeon), summing to 8.8 min.", "r²SCAN single point, 4 runs (8 atoms): from 39 s (1,445 k-points) to 1.7 min (1,344 k-points) on 4 vCPUs (Intel Xeon), summing to 4.0 min.", "Together these used 5.2 vCPU-hours.", "These runs were for 5 cuts of its faces together."]}}